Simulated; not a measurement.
{"formula": "InAl2N3", "space_group": "Cmc2_1", "property": "refractive index and optical absorption", "method": {"name": "r²SCAN by independent particles, moved to HSE06's gap, without excitons, local fields, phonons or spin–orbit coupling", "program": "dft", "known_error": "In our tests on 54 crystals with direct gaps over 1.2 eV, it missed the refractive index measured below the gap by 3% on average, while Abbe numbers were about a quarter too high, and absorption near the edge was often only half the measured."}, "notes": ["The onsets share the error of HSE06's gap. In our tests on 150 semiconductors to which it gave 1 to 4 eV, HSE06 missed the measured gap by 0.3 eV on average, and was up to about 1 eV too narrow in ionic ones.", "The remaining notes are on the crystal's structure and ground state.", "The gap in r²SCAN is typically 20 to 30% too narrow, by our tests."], "structure": {"cell": {"a": 9.76, "b": 5.612, "c": 5.199}, "sites": [["In", "4a", 0, 0.178, 0], ["Al", "8b", 0.1717, 0.3368, 0.4945], ["N", "4a", 0, 0.2014, 0.5799], ["N", "8b", 0.185, 0.3514, 0.13]], "relaxed_in": "r²SCAN", "starting_structure": "a calculated one from the Materials Project"}, "values": {"refractive_index_at_long_wavelengths": 2.17, "electronic_permittivity": 4.72, "refractive_index_at_589_nm": 2.24, "refractive_index_at_589_nm_by_polarisation": {"along a": 2.23, "along b": 2.23, "along c": 2.26}, "birefringence_at_long_wavelengths": 0.027, "birefringence_at_589_nm": 0.034, "abbe_number": 23, "onset_of_direct_absorption_at_1_per_μm_eV": 3.56, "onset_above_band_gap_eV": 0.05, "onset_of_direct_absorption_at_10_per_μm_eV": 4.3, "direct_absorption_at_589_nm_per_μm": 0, "efficiency_of_an_ideal_solar_cell_0.5_μm_thick_by_direct_absorption_percent": 1.1}, "ground_state": {"method": "r²SCAN", "program": "dft", "energy_above_hull_meV_per_atom": 7, "magnetic_order": "none"}, "notes_on_the_results": {"notes": ["Every transition is moved up by 0.76 eV, which makes the least direct gap 3.51 eV, as in HSE06. That is also its band gap.", "The transition across r²SCAN's least direct gap, at Γ, is allowed: its Kane energy 2|p|²/m is 3.0 eV, as a mean over polarisations (0.00 along a, 0.00 along b and 9.0 along c). Another strong transition lies only 0.07 eV higher, and isn't counted.", "The polarisations' onsets lie close together: their spread, from where one reaches 1 per μm to where all do, is 0.07 eV.", "Up to 11 eV, the mean ε₂, smoothed, has peaks of 4.7 at 5.8 eV and 6.1 at 8.3 eV."]}, "run_times": {"this_property": ["HSE06 single point with band energies (12 atoms, 64 k-points, bands at 1 k-point): 37 s on 16 vCPUs (AMD EPYC).", "r²SCAN single point with independent-particle optics, 2 runs (12 atoms, 120 k-points): 11 s (1 k-point for the optics, 19 empty bands) and 3.0 min (33 empty bands) on 4 vCPUs (Intel Xeon).", "Together these used 23 vCPU-minutes."]}}